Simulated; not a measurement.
{"formula": "Mg3Pd4Au", "space_group": "Pmmm", "property": "Bader charges", "method": {"name": "r²SCAN, with Bader's analysis of the density", "program": "our DFT code", "known_error": "In our tests on over 100 crystals, our DFT code's and VASP's mean charges of an element differed by 0.01 e in the median, and by about 0.3 e at most, in perchlorates, where our DFT code's match a calculation with all the electrons."}, "notes": ["Sites are numbered by element in the order of the structure's list, and are given only where an element's atoms differ by 0.05 e or more.", "A Bader charge is not an oxidation state: in a salt it's usually smaller, and in an alloy it also counts how the atoms share the space.", "Our own script averages the atoms' charges, and gives any maximum of the density on a bond between two like atoms of a non-metal or metalloid to those atoms.", "Electrons between the atoms, as in an electride, count as an atom's unless the density has a maximum there.", "The values leave out spin–orbit coupling."], "structure": {"cell": {"a": 3.601, "b": 4.181, "c": 8.385}, "sites": [["Mg", "1a", 0, 0, 0], ["Mg", "2r", 0, 0.5, 0.2615], ["Pd", "1f", 0.5, 0.5, 0], ["Pd", "1h", 0.5, 0.5, 0.5], ["Pd", "2s", 0.5, 0, 0.2434], ["Au", "1c", 0, 0, 0.5]], "relaxed_in": "r²SCAN", "starting_structure": "a calculated one from the Alexandria database"}, "values": {"mean_charges_e": {"Mg": 1.59, "Pd": -1.03, "Au": -0.63}, "charges_of_unlike_sites_e": {"Pd1": -1.4, "Pd2": -0.6, "Pd3": -1.07}, "mean_basin_volumes_Å3": {"Mg": 5.6, "Pd": 22.4, "Au": 20.1}}, "ground_state": {"method": "r²SCAN", "program": "our DFT code", "energy_above_hull_meV_per_atom": 2, "magnetic_order": "none"}, "run_times": {"this_property": ["Our DFT code, r²SCAN single point with Bader charges (8 atoms, 700 k-points): 34 s on 4 vCPUs (AMD EPYC)."]}}